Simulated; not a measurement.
{"subject": "A step of wet etching: the Si–Si bond of SiH(SiH₃)₂–SiH₃, attacked in water by peracetic acid, as an oxidant, with 3 further water molecules", "context": "The cluster is a free molecule that stands for one site of silicon, with no lattice to hold it. The etchant is met in mixtures of HF, H₂O₂ and acetic acid. Clusters and etchants are crossed systematically, so this needn't be a workable etch, and one step's rate isn't a film's etch rate.", "cluster_smiles": "[SiH3][SiH:1]([SiH3])[SiH3:2]", "etchant_smiles": "[OH:3][O:4]C(C)=O", "numbered_atoms": "1 is the centre, 2 leaves it, and 3 or an atom like it attacks, and parts from 4. Protons on N, O, S and halogens are free to move, so the names are of the starting forms.", "total_charge": 0, "method": {"search": "A learned potential (OrbMol-v2), with a correction for the solvent that we fitted to DFT, searched at random for the complexes, intermediates and saddles, with protons passing directly or by way of the other molecules. It kept only paths on which the named etchant breaks the named bond, though a water may bind the centre too, and which leave the cluster's other bonds whole. So an attack by another of the molecules, on another bond or on a capping group may be faster. Most of that search ran on a quicker network that we taught to copy the potential, which then refined the lowest. All structures are closed shells, so no path by way of radicals, or of the solid's own electrons and holes, was searched.", "structures_and_vibrations": "B3LYP-D4 in PySCF, in a C-PCM continuum of water with SMD's radii (but at least 2 Å for metals), then converged the lowest candidates, followed each saddle downhill to both its ends by relaxations in short steps, and gave the vibrations, by differences of its forces. Its basis is def2-SVP on H to F, and def2-TZVP on heavier atoms without the main groups' f functions, with diffuse functions on N, chalcogens and halogens. Every structure, vibration and energy here is from DFT or beyond. ", "energies": "Final energies are single points by PySCF, in the def2-TZVPD basis with density fitting, in SMD's continuum of water at 25 °C, with SMD18's radii for Br and I and at least 2 Å for each metal. Elements past Kr have def2's scalar-relativistic core potentials, and there is no other relativity, no spin–orbit coupling and no counterpoise correction. The second continuum is C-PCM, with 1.2 times the van der Waals radii (1.32 Å for H, and at least 2.4 Å for metals) and no surface tensions. The values in a vacuum are on the same structures. There most ions with two or more negative charges don't bind their last electrons, which only the basis holds in. CCSD(T) is a composite estimate of its basis limit in a vacuum, with ωB97M-V's solvation energy added: Hartree–Fock in quadruple zeta, MP2's correlation extrapolated from triple and quadruple zeta (both by PySCF), and Psi4's DLPNO-CCSD(T) less its local MP2 in triple zeta, with its normal cut-offs, but for a tight one on pairs and looser ones on triples. The bases are jun-cc-pV(n+d)Z for H, B to F and Al to Cl, cc-pwCVnZ for the d block, and aug-cc-pwCVnZ less its highest diffuse shell for the heavier p block, with core potentials from Cu on. The d block's outer cores and the heavier p block's d shells are correlated, and other cores are frozen. On 14 small reactions of ours, the local approximation was 0.014 eV (0.6% of their mean size) from canonical CCSD(T) on average, and at most 0.04 eV (3%), and bound every complex a little too weakly.", "charges_and_bond_orders": "Charges, Wiberg's bond orders (both in intrinsic atomic orbitals) and frontier levels are ωB97M-V's in SMD. Atoms are numbered by their lines in that point's own structure, and angles are in degrees.", "free_energies": "A free energy adds to each method's energy the zero-point and thermal terms of a rigid rotor and harmonic oscillator, with Grimme's free-rotor entropy for soft modes, at 1 mol/L. Each state is the lowest arrangement that was found for it, with no symmetry number or entropy of conformers, so values are for one bond. Changes of conformer and of hydrogen bonds, the moves of protons away from an intermediate's centre or within the reactants' and products' complexes, and a metal's uptake of water are all taken to be fast.", "barriers_and_rates": "The barrier is the largest rise in free energy along the path, from the separate reactants, their complex, or any intermediate that is reached before that rise's top. B3LYP-D4, with estimated thermal terms, judges which minima off the path are so reached. But where such a minimum seemed deep enough to raise the barrier, and its way in lay within about 30 kJ/mol of that top, ωB97M-V at 25 °C settles it for all methods. Every method's barrier is along the path that is lowest by ωB97M-V, which needn't be its own lowest. Rates are Eyring's, with no tunnelling or recrossing. The continuum is that of pure water at 25 °C at every temperature, which is a rough stand-in for a hot or concentrated bath, and its own entropy is counted in the energy. Bringing molecules together costs a gas's entropy here, so a barrier from the separate reactants probably grows too fast with temperature, by roughly 15 kJ/mol in 100 K, and these rates give no reliable activation energy."}, "known_errors": "These calculations missed their check against measurements, in every method. On 31 measured rates of molecules in water, ωB97M-V's barriers are 13 kJ/mol (17%) off on average, which is over a hundredfold in rate. It orders 49 of 53 clearly different pairs of molecules' rates rightly, but its differences are about as far off as the measured ones are large. Against 19 etch rates of Si, Ge and their compounds, each taken as one site's barrier, it's 27 kJ/mol (30%) off, and orders only 16 of 21 clear pairs rightly, so it doesn't predict selectivities. Its 22 activation energies are 30 kJ/mol (51%) too low on average. No molecule tested an oxidation, fluoride's attack on Si, or any bond of Si or Ge but Si–O, and nothing tested HfO₂, ZrO₂, a low-k film or any III–V compound but AlN. For Si–Si and Si–H bonds, ωB97M-V's barriers are 4 kJ/mol (5%) off on average against five etch rates of silicon, in baths with no oxidant. In our oxidations by peroxides, ωB97M-V is on average 14 kJ/mol (about 12% of the barrier) above CCSD(T) at 100 highest saddles whose O–O is over 1.7 Å, by up to 49, but on average level with it at 292 shorter ones. So a barrier with a long O–O is probably too high, and its choice between two mechanisms with unlike O–O lengths is unreliable. The products' complex is the lowest oxidised form that was found, which may lie further steps beyond the last saddle. In our own tests, three new searches in place of the one, with an earlier and less thorough way of following them up, moved 102 barriers by 4 kJ/mol (6%) on average, 13 of them by over 10, and by at most 26. Converging and vibrating the structures again in a triple-zeta basis on every atom moved 21 smaller cases' barriers by 1.2 kJ/mol (1.4%) on average, and by at most 4. The forces leave out the grid's response. Adding it, on a finer grid, moved 34 structures' free energies by 0.3 kJ/mol on average (0.4% of a typical barrier), and by at most 3.", "separate_reactants": {"about": "The zero of every level is the cluster alone at 1 mol/L, and the etchant together with its waters at 1 mol/L, each in the continuum.", "cluster": {"centre": "Si2", "centre's_charge": -0.0, "centre's_neighbours": [{"atoms": "Si2–Si4", "group": "SiH₃, which leaves", "length_ang": 2.346, "bond_order": 1.0, "charge": 0.41}, {"atoms": "Si2–Si1", "group": "SiH₃", "length_ang": 2.346, "bond_order": 1.0, "charge": 0.41, "angle_from_the_leaving_atom": 110}, {"atoms": "Si2–Si3", "group": "SiH₃", "length_ang": 2.346, "bond_order": 1.0, "charge": 0.41, "angle_from_the_leaving_atom": 110}, {"atoms": "Si2–H8", "group": "H", "length_ang": 1.491, "bond_order": 0.96, "charge": -0.09, "angle_from_the_leaving_atom": 109}], "highest_filled_eV": -9.767, "lowest_empty_eV": 1.078}, "etchant_with_its_waters": {"molecules": "C₂H₄O₃ + 3 H₂O", "highest_filled_eV": -11.032}}, "mechanism": "oxidation in one step", "lowest_path_found": [{"point": "the reactants' complex", "molecules": "C₂H₄O₃ + Si₄H₁₀ + 3 H₂O", "free_energy_at_25_C_kJ_per_mol": {"ωB97M-V": 20.9, "PBE0-D3(BJ)": 19.3, "r²SCAN-D4": 22.1, "LC-ωPBE-D3(BJ)": 18.3, "CCSD(T)": 24.2, "ωB97M-V in C-PCM": 31.9}, "energy_without_thermal_terms_by_ωB97M-V_kJ_per_mol": -30.7, "centre": "Si2", "centre's_charge": -0.01, "centre's_neighbours": [{"atoms": "Si2–Si4", "group": "SiH₃, which leaves", "length_ang": 2.346, "bond_order": 1.0, "charge": 0.42}, {"atoms": "Si2–Si1", "group": "SiH₃", "length_ang": 2.346, "bond_order": 1.0, "charge": 0.41, "angle_from_the_leaving_atom": 110}, {"atoms": "Si2–Si3", "group": "SiH₃", "length_ang": 2.346, "bond_order": 1.0, "charge": 0.42, "angle_from_the_leaving_atom": 110}, {"atoms": "Si2–H16", "group": "H", "length_ang": 1.488, "bond_order": 0.95, "charge": -0.1, "angle_from_the_leaving_atom": 109}]}, {"point": "saddle 1", "what": "Between the two ends of its descents, Si2–O5 forms, Si4–O5 forms, Si2–Si4 breaks, O5–O6 breaks, H31 moves from O12 to O11 and H32 moves from O5 to O12.", "unstable_mode_per_cm": "488i", "that_mode_mostly_changes": ["O5–O6", "Si2–O5", "Si4–O5"], "free_energy_at_25_C_kJ_per_mol": {"ωB97M-V": 108.2, "PBE0-D3(BJ)": 95.0, "r²SCAN-D4": 67.4, "LC-ωPBE-D3(BJ)": 125.2, "CCSD(T)": 110.8, "ωB97M-V in C-PCM": 121.2}, "energy_without_thermal_terms_by_ωB97M-V_kJ_per_mol": 57.9, "centre": "Si2", "centre's_charge": -0.03, "centre's_neighbours": [{"atoms": "Si2–Si4", "group": "SiH₃(O), which leaves", "length_ang": 2.437, "bond_order": 0.75, "charge": 0.64}, {"atoms": "Si2–Si1", "group": "SiH₃", "length_ang": 2.345, "bond_order": 1.0, "charge": 0.4, "angle_from_the_leaving_atom": 105}, {"atoms": "Si2–Si3", "group": "SiH₃", "length_ang": 2.347, "bond_order": 0.99, "charge": 0.39, "angle_from_the_leaving_atom": 105}, {"atoms": "Si2–O5", "group": "O(O)(Si)", "length_ang": 2.628, "bond_order": 0.14, "charge": -0.55, "hydrogen_bonds_accepted": 1, "angle_from_the_leaving_atom": 42}, {"atoms": "Si2–H16", "group": "H", "length_ang": 1.49, "bond_order": 0.94, "charge": -0.12, "angle_from_the_leaving_atom": 125}], "other_changing_bonds": [{"atoms": "Si4–O5", "length_ang": 1.828, "bond_order": 0.43}, {"atoms": "O5–O6", "length_ang": 1.607, "bond_order": 0.77}, {"atoms": "O11–H31", "length_ang": 1.064, "bond_order": 0.58}, {"atoms": "O12–H31", "length_ang": 1.429, "bond_order": 0.25}]}, {"point": "the products' complex", "molecules": "Si₄H₁₀O + C₂H₄O₂ + 3 H₂O", "free_energy_at_25_C_kJ_per_mol": {"ωB97M-V": -455.2, "PBE0-D3(BJ)": -429.5, "r²SCAN-D4": -435.3, "LC-ωPBE-D3(BJ)": -447.2, "CCSD(T)": -457.4, "ωB97M-V in C-PCM": -449.2}, "energy_without_thermal_terms_by_ωB97M-V_kJ_per_mol": -516.9, "centre": "Si2", "centre's_charge": 0.64, "centre's_neighbours": [{"atoms": "Si2–Si4", "group": "SiH₃(O), which leaves", "length_ang": 3.098, "bond_order": 0, "charge": 1.01}, {"atoms": "Si2–Si1", "group": "SiH₃", "length_ang": 2.354, "bond_order": 0.97, "charge": 0.37}, {"atoms": "Si2–Si3", "group": "SiH₃", "length_ang": 2.35, "bond_order": 0.98, "charge": 0.38}, {"atoms": "Si2–O5", "group": "O(Si)", "length_ang": 1.675, "bond_order": 0.7, "charge": -0.99, "hydrogen_bonds_accepted": 1}, {"atoms": "Si2–H16", "group": "H", "length_ang": 1.489, "bond_order": 0.91, "charge": -0.14}]}], "barrier": {"at_25_C_kJ_per_mol": {"ωB97M-V": 108.2, "PBE0-D3(BJ)": 95.0, "r²SCAN-D4": 67.4, "LC-ωPBE-D3(BJ)": 125.2, "CCSD(T)": 110.8, "ωB97M-V in C-PCM": 121.2}, "range_over_the_methods_kJ_per_mol": 57.8, "that_range_as_percent_of_ωB97M-V's_barrier": 53, "by_ωB97M-V_it_runs": "from the separate reactants to saddle 1", "its_parts_by_ωB97M-V_kJ_per_mol": {"energy_in_a_vacuum": 102.9, "the_continuum": -45.0, "zero_point_energy": -0.6, "thermal_enthalpy": -0.8, "minus_T_times_entropy": 51.7}, "the_same_rise_by_the_structures'_B3LYP-D4_kJ_per_mol": 103.3}, "rates": [{"celsius": 25, "barrier_by_ωB97M-V_kJ_per_mol": 108.2, "log10_of_the_rate_per_second_with_1_mol_per_L_of_etchant": {"ωB97M-V": -6.2, "PBE0-D3(BJ)": -3.8, "r²SCAN-D4": 1.0, "LC-ωPBE-D3(BJ)": -9.1, "CCSD(T)": -6.6, "ωB97M-V in C-PCM": -8.4}, "log10_of_the_dilute_rate_constant_from_the_separate_reactants_by_ωB97M-V_L_per_mol_s": -6.2}, {"celsius": 80, "barrier_by_ωB97M-V_kJ_per_mol": 118.3, "log10_of_the_rate_per_second_with_1_mol_per_L_of_etchant": {"ωB97M-V": -4.6, "PBE0-D3(BJ)": -2.7, "r²SCAN-D4": 1.4, "LC-ωPBE-D3(BJ)": -7.2, "CCSD(T)": -5.0, "ωB97M-V in C-PCM": -6.6}}], "net_reaction": {"about": "That bond's reaction with the neutral reagent, between separate molecules in the continuum with no explicit water, each at 1 mol/L but for water, which is pure. The path's own products may differ from these, as by taking up water. Against eight measured equilibria, ωB97M-V's net reactions are 28 kJ/mol (109%) too favourable for the four in which HF replaces a borate's OH, and 6 (47%) off on average for the rest.", "smiles": "CC(=O)OO + [SiH3][SiH]([SiH3])[SiH3] >> CC(=O)O + [SiH3]O[SiH]([SiH3])[SiH3]", "free_energy_at_25_C_kJ_per_mol": {"ωB97M-V": -481.3, "PBE0-D3(BJ)": -452.6, "r²SCAN-D4": -458.5, "LC-ωPBE-D3(BJ)": -471.6, "CCSD(T)": -486.4, "ωB97M-V in C-PCM": -481.4}, "energy_without_thermal_terms_by_ωB97M-V_kJ_per_mol": -486.6}, "other_saddles_or_held_points": {"about": "These are the structures' own B3LYP-D4 energies, with no thermal terms, above the reactants' complex. None is on the paths above.", "list": [{"between": ["the reactants' complex", "an adduct"], "is_a_saddle": true, "energy_kJ_per_mol": 92.6, "changing_bonds_ang": ["Si–O 2.30"]}, {"between": ["the products' complex", "an adduct"], "is_a_saddle": true, "energy_kJ_per_mol": 94.9, "changing_bonds_ang": ["Si–Si 2.42", "Si–O 1.83", "Si–O 2.59", "O–O 1.59", "O–H 1.05", "O–H 1.47"]}]}, "starts_in_the_search": 6747, "series": ["Si–SiH₃, with H or SiH₃ on the centre, in which what changes is the number of SiH₃ groups on the centre", "SiH–SiH₃, with SiH₃ or GeH₃ on the centre, in which what changes is the number of GeH₃ groups on the centre", "MH with three M′H₃ groups, one of which leaves, in which what changes is the elements M and M′", "SiH–SiH₃, with SiH₃ or OSiH₃ on the centre, in which what changes is the number of OSiH₃ groups on the centre", "SiH(SiH₃)₂–SiH₃ with each etchant"], "structures_ang": {"the separate cluster": ["Si -0.854 -2.035 -0.219", "Si -0.554 0.232 0.304", "Si -0.176 1.452 -1.663", "Si 1.281 0.477 1.745", "H 0.366 -2.557 -0.890", "H -1.093 -2.835 1.012", "H -2.010 -2.222 -1.136", "H -1.780 0.748 0.977", "H 1.048 0.942 -2.337", "H 0.017 2.896 -1.365", "H -1.322 1.314 -2.602", "H 1.491 1.907 2.096", "H 1.077 -0.292 3.001", "H 2.510 -0.028 1.078"], "the reactants' complex": ["Si -0.219 1.909 1.489", "Si -0.931 1.203 -0.632", "Si -3.243 0.802 -0.604", "Si -0.427 2.850 -2.225", "O 1.719 -2.878 -0.188", "O 2.140 -1.783 -1.005", "C 2.473 -0.685 -0.294", "C 2.997 0.389 -1.197", "O 2.371 -0.607 0.914", "O 0.895 -1.989 2.841", "O -1.643 -2.167 1.858", "O -0.858 -2.939 -0.607", "H 1.207 2.325 1.466", "H -0.391 0.834 2.499", "H -1.038 3.078 1.906", "H -0.231 -0.055 -1.007", "H -3.971 2.076 -0.365", "H -3.699 0.232 -1.899", "H -3.600 -0.151 0.481", "H 1.029 3.151 -2.232", "H -0.823 2.408 -3.588", "H -1.163 4.102 -1.905", "H -1.229 -2.605 0.254", "H 2.728 0.210 -2.246", "H 2.606 1.357 -0.858", "H 4.095 0.405 -1.102", "H 1.430 -1.583 2.125", "H 0.977 -1.377 3.588", "H -0.748 -2.041 2.265", "H -2.071 -1.299 1.907", "H -1.098 -2.270 -1.267", "H 0.718 -2.898 -0.374"], "saddle 1": ["Si -1.105 2.178 2.433", "Si -1.669 0.929 0.530", "Si -3.845 1.525 -0.115", "Si -0.232 1.803 -1.235", "O 0.361 0.103 -0.920", "O 1.606 -0.342 -1.832", "C 2.715 -0.511 -1.144", "C 3.889 -0.842 -2.031", "O 2.813 -0.411 0.076", "O 1.311 -1.345 2.124", "O -0.267 -3.072 1.218", "O -0.780 -2.315 -1.100", "H -2.183 2.182 3.461", "H -0.815 3.592 2.074", "H 0.117 1.608 3.071", "H -1.723 -0.496 0.963", "H -3.969 2.998 -0.282", "H -4.224 0.891 -1.409", "H -4.849 1.101 0.901", "H -0.549 1.590 -2.679", "H -1.032 3.112 -1.056", "H 1.120 2.407 -1.025", "H -0.272 -2.810 -1.762", "H 3.602 -0.945 -3.084", "H 4.631 -0.034 -1.927", "H 4.347 -1.774 -1.669", "H 0.864 -0.622 2.593", "H 1.774 -0.924 1.357", "H 0.368 -2.334 1.623", "H -1.095 -3.067 1.730", "H -0.500 -2.784 0.221", "H -0.409 -1.389 -1.108"], "the products' complex": ["Si 2.556 0.511 -3.463", "Si 0.678 -0.172 -2.218", "Si -1.176 1.190 -2.698", "Si 2.072 -0.883 0.456", "O 1.032 -0.105 -0.581", "O -0.945 -1.735 1.858", "C -1.796 -1.276 0.961", "C -2.032 -2.216 -0.185", "O -2.349 -0.182 1.070", "O -0.468 1.916 0.765", "O 0.592 2.066 3.272", "O -0.555 -0.286 3.982", "H 2.937 1.901 -3.098", "H 3.721 -0.379 -3.214", "H 2.225 0.471 -4.912", "H 0.355 -1.583 -2.566", "H -1.496 0.994 -4.138", "H -2.364 0.826 -1.887", "H -0.851 2.622 -2.478", "H 1.841 -0.341 1.809", "H 1.824 -2.342 0.415", "H 3.466 -0.612 0.029", "H 0.157 1.326 0.300", "H -2.655 -3.053 0.170", "H -1.079 -2.639 -0.533", "H -2.547 -1.701 -1.004", "H -1.226 1.323 0.946", "H 0.224 2.106 2.351", "H -0.152 0.601 3.781", "H 0.235 2.845 3.724", "H -0.832 -1.104 2.651", "H -1.389 -0.091 4.436"]}, "run_times": ["search by a learned potential (OrbMol-v2) plus a model of solvation (32 atoms): 917 s on 32 vCPUs (Intel Xeon).", "convergence of saddles, with the descents to their ends, by B3LYP-D4 in C-PCM water, in PySCF, 5 runs (32 atoms): 517 to 2,451 s each on 16 vCPUs (AMD EPYC, Intel Xeon).", "relaxation of the lowest candidates by B3LYP-D4 in C-PCM water, in PySCF, 2 runs (32 atoms): 550 to 563 s each on 16 vCPUs (AMD EPYC).", "vibrations by B3LYP-D4 in C-PCM water, in PySCF, 3 runs (32 atoms): 755 to 1,177 s each on 32 vCPUs (AMD EPYC).", "search by a learned potential (OrbMol-v2) plus a model of solvation, 3 runs (14 to 18 atoms): 27 to 634 s each on 16 vCPUs (AMD EPYC).", "relaxation of the lowest candidates by B3LYP-D4 in C-PCM water, in PySCF, 5 runs (8 to 18 atoms): 30 to 246 s each on 4 vCPUs (AMD EPYC).", "vibrations by B3LYP-D4 in C-PCM water, in PySCF, 3 runs (14 to 18 atoms): 98 to 214 s each on 16 vCPUs (AMD EPYC, Intel Xeon).", "search by a learned potential (OrbMol-v2) plus a model of solvation, 2 runs (8 to 9 atoms): 22 to 279 s each on 4 vCPUs (AMD EPYC).", "vibrations by B3LYP-D4 in C-PCM water, in PySCF, 2 runs (8 to 9 atoms): 50 to 58 s each on 4 vCPUs (AMD EPYC).", "def2-TZVPD single points in PySCF, in four functionals in SMD water, and in ωB97M-V also in C-PCM and a vacuum, 3 runs (32 atoms): 824 to 1,035 s each on 8 vCPUs (AMD EPYC, Intel Xeon).", "def2-TZVPD single points in PySCF, in four functionals in SMD water, and in ωB97M-V also in C-PCM and a vacuum, 5 runs (8 to 18 atoms): 44 to 325 s each on 4 vCPUs (AMD EPYC)."]}